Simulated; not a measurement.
{"formula": "SrMgF4", "space_group": "P2_1", "property": "relaxed structure and ground state", "method": {"name": "vdW-DF-cx", "program": "VASP 6.6.1", "in_general": "The crystal is relaxed with density functional theory in VASP, a plane-wave PAW code, using vdW-DF-cx, a nonlocal van der Waals functional, with spin. DFT starts from a learned potential's guess (PET-MAD or PET-OMat) where that lies near the starting structure, and from the starting structure too where the guess goes far. A few collinear magnetic orders are tried wherever a moment survives, and the relaxation keeps the starting symmetry unless such an order lowers it. All this is at 0 K, for perfectly ordered crystals, without zero-point energy, spin–orbit coupling or a Hubbard U. VASP gives the energies, forces and stresses, and our own optimiser moves the atoms and the cell, with the stress corrected for the finite cutoff."}, "values": {"volume_Å3_per_atom": 13.39, "density_g_per_cm3": 3.88, "formation_energy_eV_per_atom": -3.809, "band_gap_eV": 6.94, "least_direct_gap_eV": 6.94, "magnetic_order": "none"}, "structure": {"cell": {"a": 7.526, "b": 16.961, "c": 7.819, "beta": 104.94}, "sites": [["Sr", "2a", 0.1553, 0, 0.1623], ["Sr", "2a", 0.1444, 0.6701, 0.6584], ["Sr", "2a", 0.1658, 0.3351, 0.6648], ["Sr", "2a", 0.1825, 0.6819, 0.1678], ["Sr", "2a", 0.2153, 0.0199, 0.6838], ["Sr", "2a", 0.232, 0.3557, 0.1823], ["Mg", "2a", 0.3265, 0.8604, 0.4561], ["Mg", "2a", 0.3265, 0.8576, 0.9555], ["Mg", "2a", 0.332, 0.1942, 0.9599], ["Mg", "2a", 0.3398, 0.1934, 0.4561], ["Mg", "2a", 0.3385, 0.5251, 0.4622], ["Mg", "2a", 0.343, 0.526, 0.9587], ["F", "2a", 0.0886, 0.921, 0.8686], ["F", "2a", 0.0948, 0.5846, 0.3841], ["F", "2a", 0.0981, 0.9259, 0.4311], ["F", "2a", 0.0997, 0.2601, 0.9299], ["F", "2a", 0.1143, 0.2614, 0.3721], ["F", "2a", 0.1115, 0.59, 0.9156], ["F", "2a", 0.1592, 0.7657, 0.4292], ["F", "2a", 0.1706, 0.1005, 0.3992], ["F", "2a", 0.1704, 0.434, 0.901], ["F", "2a", 0.1794, 0.0986, 0.9412], ["F", "2a", 0.2152, 0.4253, 0.4486], ["F", "2a", 0.2122, 0.7556, 0.9079], ["F", "2a", 0.2666, 0.1911, 0.6898], ["F", "2a", 0.2692, 0.8589, 0.192], ["F", "2a", 0.3355, 0.5498, 0.7097], ["F", "2a", 0.349, 0.5048, 0.2115], ["F", "2a", 0.3853, 0.8718, 0.7197], ["F", "2a", 0.3873, 0.2086, 0.2201], ["F", "2a", 0.419, 0.9736, 0.4519], ["F", "2a", 0.4232, 0.9688, 0.0081], ["F", "2a", 0.4296, 0.3066, 0.946], ["F", "2a", 0.4348, 0.6343, 0.4408], ["F", "2a", 0.4529, 0.2985, 0.531], ["F", "2a", 0.4535, 0.6304, 0.046]], "relaxed_in": "vdW-DF-cx", "starting_structure": "a measured one from the Crystallography Open Database", "before_relaxation": {"space_group": "P2_1", "cell": {"a": 7.493, "b": 16.925, "c": 7.825, "beta": 105.04}, "sites": [["Sr", "2a", 0.1619, 0, 0.1651], ["Sr", "2a", 0.1635, 0.6701, 0.6649], ["Sr", "2a", 0.1692, 0.3342, 0.6655], ["Sr", "2a", 0.1836, 0.6773, 0.1689], ["Sr", "2a", 0.2084, 0.0159, 0.6802], ["Sr", "2a", 0.2217, 0.3509, 0.1805], ["Mg", "2a", 0.329, 0.8571, 0.4579], ["Mg", "2a", 0.3296, 0.8553, 0.9568], ["Mg", "2a", 0.3317, 0.1908, 0.9597], ["Mg", "2a", 0.3367, 0.1904, 0.4568], ["Mg", "2a", 0.3366, 0.5228, 0.4621], ["Mg", "2a", 0.3408, 0.523, 0.9577], ["F", "2a", 0.0934, 0.9186, 0.8749], ["F", "2a", 0.0952, 0.5835, 0.3906], ["F", "2a", 0.0993, 0.922, 0.4246], ["F", "2a", 0.1006, 0.2561, 0.9221], ["F", "2a", 0.1079, 0.2565, 0.3804], ["F", "2a", 0.1103, 0.5874, 0.9095], ["F", "2a", 0.1631, 0.7637, 0.4274], ["F", "2a", 0.1717, 0.0972, 0.4035], ["F", "2a", 0.1715, 0.4314, 0.9036], ["F", "2a", 0.1778, 0.0958, 0.9344], ["F", "2a", 0.2035, 0.4248, 0.4416], ["F", "2a", 0.2036, 0.7564, 0.9114], ["F", "2a", 0.2838, 0.1893, 0.6962], ["F", "2a", 0.2872, 0.8586, 0.1963], ["F", "2a", 0.3337, 0.5418, 0.7102], ["F", "2a", 0.3437, 0.5101, 0.2099], ["F", "2a", 0.3753, 0.867, 0.719], ["F", "2a", 0.3776, 0.2042, 0.2174], ["F", "2a", 0.4252, 0.97, 0.4613], ["F", "2a", 0.4286, 0.966, 0.0008], ["F", "2a", 0.4302, 0.3029, 0.9537], ["F", "2a", 0.4351, 0.6329, 0.4534], ["F", "2a", 0.4467, 0.297, 0.5192], ["F", "2a", 0.4481, 0.6293, 0.0251]]}}, "measured": ["Measured at 298 K: a = 7.493 Å, b = 16.925 Å, c = 7.825 Å and β = 105.04° (Ishizawa et al., Acta Crystallographica C, 2001; COD 2012071). The relaxed volume is 0.6% larger. In the measured cell, the relaxed fractional coordinates put every atom within 0.16 Å of its measured place."], "notes_on_the_results": {"notes": ["Relaxed SrMgF₄: space group P2_1, 72 atoms in the primitive cell, 13.39 Å³ per atom, 3.88 g/cm³", "Neighbours: Sr1 and Sr3 have 9 F at 2.38 to 2.70 Å. Sr2 has 7 F at 2.38 to 2.58 Å [1 more F at 3.16 Å]. Sr4 has 9 F (7 at 2.44 to 2.61 and 2 at 2.99 to 3.07 Å) [1 more F at 3.24 Å]. Sr5 has 10 F at 2.49 to 3.18 Å [1 more F at 3.39 Å]. Sr6 has 10 F at 2.42 to 2.97 Å. Mg1, Mg2, Mg3, Mg4, Mg5 and Mg6 have 6 F at 1.92 to 2.06 Å [MgF₆ octahedron, angles 76 to 103°]. F1, F2, F3, F4, F5, F6, F7, F8 and F9 have 1 Mg at 2.00 to 2.05 Å and 3 Sr at 2.44 to 2.64 Å. F10 has 1 Mg at 1.97 Å and 3 Sr (1 at 2.45, 1 at 2.49 and 1 at 2.99 Å). F11 and F12 have 1 Mg at 1.92 to 1.93 Å and 2 Sr at 2.38 to 2.44 Å. F13 and F14 have 2 Mg at 2.00 to 2.04 Å (151 to 156° apart) and 2 Sr (1 at 2.53 to 2.55 and 1 at 2.93 to 3.07 Å). F15, F18, F22 and F24 have 2 Mg at 1.95 to 2.01 Å (137 to 156° apart) and 1 Sr at 2.47 to 2.74 Å. F16 has 2 Mg at 2.00 and 2.01 Å (159° apart) and 3 Sr (1 at 2.67, 1 at 3.18 and 1 at 3.24 Å). F17, F19, F20, F21 and F23 have 2 Mg at 1.95 to 2.06 Å (133 to 152° apart) and 2 Sr at 2.60 to 2.97 Å. The shortest Sr–Mg distance is 3.32 Å, Mg–Mg 3.69 Å and Sr–Sr 3.90 Å.", "Formation energy: −3.809 eV per atom, from fcc Sr (space group Fm-3m), hcp Mg (space group P6_3/mmc) and F₂ molecules.", "Magnetism: no moments survive from a start with parallel spins.", "Band gap (vdW-DF-cx): 6.94 eV, direct, at Γ."]}, "run_times": {"this_calculation": ["The learned potential PET-MAD, first guess at the structure, which DFT may not use (72 atoms): 14 s on 4 vCPUs (Intel Xeon).", "VASP, vdW-DF-cx single point, 2 runs (72 atoms): 19 min (6 k-points, spin-polarised, light settings) and 46 min (20 k-points) on 32 vCPUs (Intel Xeon).", "The learned potential PET-OMat, finite-difference Hessian to precondition DFT's relaxation (72 atoms): 42 s on 4 vCPUs (AMD EPYC).", "VASP, vdW-DF-cx relaxation (72 atoms, 6 k-points, 6 steps): 92 min on 32 vCPUs (Intel Xeon).", "VASP, vdW-DF-cx single point with band energies (72 atoms, 12 k-points, bands at 47 k-points): 97 min on 32 vCPUs (AMD EPYC).", "Together these used 136 vCPU-hours."]}}